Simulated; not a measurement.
{"formula": "TlCuTiSe3", "space_group": "P2_1/m", "property": "Bader charges", "method": {"name": "r²SCAN, with Bader's analysis of the density", "program": "our DFT code", "known_error": "In our tests on over 100 crystals, our DFT code's and VASP's mean charges of an element differed by 0.01 e in the median, and by about 0.3 e at most, in perchlorates, where our DFT code's match a calculation with all the electrons."}, "notes": ["Sites are numbered by element in the order of the structure's list, and are given only where an element's atoms differ by 0.05 e or more.", "A Bader charge is not an oxidation state: in a salt it's usually smaller, and in an alloy it also counts how the atoms share the space.", "Our own script averages the atoms' charges, and gives any maximum of the density on a bond between two like atoms of a non-metal or metalloid to those atoms.", "The values leave out spin–orbit coupling.", "The remaining notes are on the crystal's structure and ground state.", "r²SCAN puts Cu's and Ag's filled d levels too high, so such a compound's gap is typically 0.6 to 1.1 eV too narrow, and can close."], "structure": {"cell": {"a": 8.206, "b": 3.749, "c": 9.846, "beta": 113.18}, "sites": [["Tl", "2e", 0.2332, 0.25, 0.2188], ["Cu", "2e", 0.4228, 0.25, 0.8971], ["Ti", "2e", 0.8014, 0.25, 0.3317], ["Se", "2e", 0.4039, 0.25, 0.6487], ["Se", "2e", 0.7446, 0.25, 0.0641], ["Se", "2e", 0.9588, 0.25, 0.6246]], "relaxed_in": "r²SCAN", "starting_structure": "a calculated one, made by putting other elements into a structure from the Materials Project or the Crystallography Open Database and relaxing it with the learned potential PET-OMat"}, "values": {"mean_charges_e": {"Tl": 0.62, "Cu": 0.35, "Ti": 1.71, "Se": -0.89}, "charges_of_unlike_sites_e": {"Se1": -0.9, "Se2": -0.81, "Se3": -0.96}, "mean_basin_volumes_Å3": {"Tl": 30.1, "Cu": 13.1, "Ti": 9.8, "Se": 28.7}}, "ground_state": {"method": "r²SCAN", "program": "our DFT code", "energy_above_hull_meV_per_atom": 7, "magnetic_order": "none"}, "run_times": {"this_property": ["Our DFT code, r²SCAN single point with Bader charges (12 atoms, 140 k-points): 72 s on 4 vCPUs (Intel Xeon)."]}}